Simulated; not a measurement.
{"formula": "LiRaH3", "space_group": "Pm-3m", "property": "spin–orbit splittings at the band edges", "method": {"name": "r²SCAN with spin–orbit coupling", "program": "dft", "known_error": "In our tests on 11 semiconductors with no atom heavier than tellurium, r²SCAN's split-off energies were typically 5% under the measured ones (in Carrier and Wei, arXiv:cond-mat/0403409), while its gaps are usually too narrow, and its spin splittings have had only one test against measurement (Sakano et al., arXiv:1205.3005)."}, "notes": ["The bands, and so the gap, were made self-consistent with spin–orbit coupling, with no atom moved.", "The crystal has an inversion, which with time reversal keeps every level twofold, so no band's spins are split.", "The remaining notes are on the crystal's structure and ground state.", "Nearly all the compounds of Ra from which the hull is built are copies of like elements' compounds, so a missing competing phase is likelier than usual.", "The gap in r²SCAN is typically 20 to 30% too narrow, by our tests."], "structure": {"cell": {"a": 4.114}, "sites": [["Li", "1a", 0, 0, 0], ["Ra", "1b", 0.5, 0.5, 0.5], ["H", "3d", 0.5, 0, 0]], "relaxed_in": "r²SCAN", "starting_structure": "a calculated one, made by putting other elements into a structure from the Materials Project or the Crystallography Open Database, with its cell estimated from like compounds, by learned potentials and a fit to DFT's volumes"}, "values": {"r²SCAN_gap_without_the_coupling_eV": 3.05, "r²SCAN_gap_with_the_coupling_eV": 3.07, "valence_top_at": "X", "conduction_bottom_at": "M", "valence_spin_splitting_meV": 0, "valence_spin_splitting_coefficient_α_eV_Å": 0, "conduction_spin_splitting_meV": 0, "conduction_spin_splitting_coefficient_α_eV_Å": 0}, "ground_state": {"method": "r²SCAN", "program": "dft", "energy_above_hull_meV_per_atom": 0, "magnetic_order": "none"}, "notes_on_the_results": {"notes": ["Without the coupling, neither edge is a threefold level that lies clear of the other bands, so no split-off energy is given."]}, "run_times": {"this_property": ["r²SCAN+SOC single point with band energies (5 atoms, 128 k-points, with a search for the band edges over many further k-points): 17 s on 4 vCPUs (AMD EPYC)."]}}